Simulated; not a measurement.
{"formula": "GdAlO3", "space_group": "Pnma", "property": "band gap", "method": {"name": "HSE06, without phonons or spin–orbit coupling", "program": "dft"}, "notes": ["HSE06 with spin–orbit coupling isn't set up here for magnets.", "The remaining notes are on the crystal's structure and ground state.", "r²SCAN can choose the wrong magnetic order, or give one to a crystal that really has none."], "values": {"band_gap_eV": 6.83, "gap_type": "direct", "valence_top_at": "Γ", "conduction_bottom_at": "Γ", "least_direct_gap_eV": 6.83, "band_gap_with_spin_orbit_eV": null}, "measured": ["Measured: optical gap 7.08 eV (host exciton energy)."], "structure": {"cell": {"a": 5.307, "b": 7.444, "c": 5.247}, "sites": [["Gd", "4c", 0.0397, 0.25, 0.491], ["Al", "4a", 0, 0, 0], ["O", "4c", 0.4849, 0.25, 0.5742], ["O", "8d", 0.2147, 0.5394, 0.7152]], "relaxed_in": "r²SCAN", "starting_structure": "a measured one from the Crystallography Open Database"}, "ground_state": {"method": "r²SCAN", "program": "dft", "energy_above_hull_meV_per_atom": 0, "band_gap_eV": 4.82, "magnetic_order": "antiferromagnetic"}, "notes_on_the_results": {"on_the_method": {"known_error": "In our tests on 19 crystals other than halides to which it gave over 6 eV, HSE06 missed the measured gap, mostly an edge of absorption, by 0.65 eV on average, and was usually too narrow."}}, "run_times": {"this_property": ["HSE06 single point with band energies (20 atoms, 24 k-points, bands at 4 k-points, spin-polarised): 2.6 min on 16 vCPUs (AMD EPYC)."]}}